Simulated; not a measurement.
{"formula": "LaFe4P12", "space_group": "Im-3", "property": "Bader charges", "method": {"name": "r²SCAN, with Bader's analysis of the density", "program": "our DFT code", "known_error": "In our tests on over 100 crystals, our DFT code's and VASP's mean charges of an element differed by 0.01 e in the median, and by about 0.3 e at most, in perchlorates, where our DFT code's match a calculation with all the electrons."}, "notes": ["A Bader charge is not an oxidation state: in a salt it's usually smaller, and in an alloy it also counts how the atoms share the space.", "Our own script averages the atoms' charges, and gives any maximum of the density on a bond between two like atoms of a non-metal or metalloid to those atoms.", "Electrons between the atoms, as in an electride, count as an atom's unless the density has a maximum there."], "structure": {"cell": {"a": 7.804}, "sites": [["La", "2a", 0, 0, 0], ["Fe", "8c", 0.25, 0.25, 0.25], ["P", "24g", 0, 0.1515, 0.3537]], "relaxed_in": "r²SCAN", "starting_structure": "a measured one from the Crystallography Open Database"}, "values": {"mean_charges_e": {"La": 1.62, "Fe": 0.29, "P": -0.23}, "mean_basin_volumes_Å3": {"La": 17.9, "Fe": 10.1, "P": 15.0}}, "ground_state": {"method": "r²SCAN", "program": "our DFT code", "energy_above_hull_meV_per_atom": 0, "magnetic_order": "none"}, "notes_on_the_results": {"notes": ["The remaining notes are on the crystal's structure and ground state.", "The ground state's Fermi level lies about 1.0 eV below a gap of about 0.4 eV, with 1 hole between them for every 17 atoms."]}, "run_times": {"this_property": ["Our DFT code, r²SCAN single point with Bader charges (17 atoms, 8×8×8 k-mesh): 31 s on 4 vCPUs (AMD EPYC)."]}}